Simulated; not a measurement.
{"formula": "NbVO4", "space_group": "I4_1md", "property": "infrared spectrum", "method": {"name": "PBEsol+U (U = 2.4 eV on V), from the harmonic vibrations at Γ and the Born charges", "program": "dft", "known_error": "In our tests of r²SCAN on 200 measured infrared and Raman lines of 41 crystals, half of the frequencies were within 1.6% and nine in ten within 7%, soft ones worst, but no intensity was compared with a measurement; none of those tests was in PBEsol+U."}, "notes": ["By symmetry, the optical modes are 6B1 + 2B2, seen in Raman spectra alone; 5A1 + 9E, seen in both Raman and infrared spectra; and 2A2, seen in neither.", "The lines are at their harmonic, transverse frequencies. Stability away from Γ wasn't calculated. Only some are described one by one, mostly the strongest. Intensities are areas, averaged over directions and for a mole of the formula as it's written. A relative one has the largest as 100, and is null where symmetry forbids the line. Brackets give the direction of the field that is absorbed. Only the main shares of the kinetic energy are given. A line with no motion named may still stretch bonds.", "The remaining notes are on the crystal's structure and ground state.", "In our tests on oxides, the gap in r²SCAN with a U missed measured ones by 0.5 eV on average, and was about as often too wide as too narrow.", "r²SCAN+U can choose the wrong magnetic order, or give one to a crystal that really has none."], "caution": "Some of these results are doubtful; see the notes after them.", "structure": {"cell": {"a": 6.623, "c": 6.069}, "sites": [["Nb", "4a", 0, 0, 0], ["V", "4a", 0, 0, 0.4876], ["O", "8b", 0, 0.2984, 0.4789], ["O", "8b", 0, 0.3019, 0.99]], "relaxed_in": "r²SCAN+U (U = 1 eV on V)", "starting_structure": "a guess, made by putting other elements into another crystal's structure, and relaxing or resizing it with learned potentials"}, "values": {"infrared_active_lines": 14, "strongest_line_cm-1": 81, "its_intensity_km_per_mol": 2432, "total_intensity_km_per_mol": 10818, "highest_polar_longitudinal_frequency_cm-1": 749, "lines": [{"frequency_cm-1": 81, "symmetry": "E (⊥ c)", "relative_intensity": 100, "raman_active": true, "kinetic_energy": "Nb 46%, O 34%, V 20%"}, {"frequency_cm-1": 167, "symmetry": "E (⊥ c)", "relative_intensity": 52, "raman_active": true, "kinetic_energy": "O 69%, Nb 26%"}, {"frequency_cm-1": 276, "symmetry": "E (⊥ c)", "relative_intensity": 12, "raman_active": true, "kinetic_energy": "V 51%, O 41%"}, {"frequency_cm-1": 309, "symmetry": "A1 (∥ c)", "relative_intensity": 90, "raman_active": true, "kinetic_energy": "O 65%, Nb 35%", "motion": "stretches Nb–O"}, {"frequency_cm-1": 333, "symmetry": "E (⊥ c)", "relative_intensity": 12, "raman_active": true, "kinetic_energy": "O 50%, Nb 26%, V 23%"}, {"frequency_cm-1": 431, "symmetry": "A1 (∥ c)", "relative_intensity": 11, "raman_active": true, "kinetic_energy": "O 76%, V 23%", "motion": "stretches V–O"}, {"frequency_cm-1": 455, "symmetry": "E (⊥ c)", "relative_intensity": 75, "raman_active": true, "kinetic_energy": "O 92%", "motion": "stretches Nb–O"}, {"frequency_cm-1": 462, "symmetry": "E (⊥ c)", "relative_intensity": 17, "raman_active": true, "kinetic_energy": "O 92%", "motion": "stretches V–O"}, {"frequency_cm-1": 588, "symmetry": "E (⊥ c)", "relative_intensity": 59, "raman_active": true, "kinetic_energy": "O 89%", "motion": "stretches Nb–O and V–O"}, {"frequency_cm-1": 803, "symmetry": "B1", "relative_intensity": null, "raman_active": true, "kinetic_energy": "O 100%", "motion": "stretches Nb–O"}], "all_absorbing_lines_cm-1": [81, 167, 223, 276, 309, 333, 356, 357, 431, 455, 462, 581, 588, 726], "their_relative_intensities": [100, 52, 0, 12, 90, 12, 5, 3, 11, 75, 17, 5, 59, 4]}, "ground_state": {"method": "r²SCAN+U", "program": "dft", "energy_above_hull_meV_per_atom": 5, "magnetic_order": "ferromagnetic"}, "notes_on_the_results": {"notes": ["Perturbation theory here doesn't take r²SCAN+U with spin, so the crystal was relaxed again in PBEsol+U, with a U of 2.4 eV on V. These results are for that crystal, and the structure that is given is the one from which it began. The new cell is 0.9% smaller, and its gap on the k-mesh is 1.01 eV.", "The second strongest line, at 309 cm⁻¹, is 90% as strong as the strongest, so a small error could make them change places.", "The Born charges, as means over directions and each element's atoms, are 7.98 for Nb, 3.60 for V and −2.90 for O.", "The remaining notes are on the crystal's structure and ground state.", "The crystal lies 5 meV per atom above another structure of this formula, one from OQMD in space group C2/m."]}, "run_times": {"this_property": ["PBEsol+U single point, 5 runs (12 atoms, spin-polarised): from 6 s (45 k-points, light settings) to 43 s (7×7×7 k-mesh) on 4 vCPUs (Intel Xeon), summing to 94 s.", "PBEsol+U search for the lowest filling of the orbitals, 2 runs (12 atoms, 3×3×3 k-mesh, spin-polarised, light settings): 7 to 53 s each on 4 vCPUs (Intel Xeon).", "PBEsol+U relaxation (12 atoms, 4×4×4 k-mesh, spin-polarised, 7 steps): 68 s on 4 vCPUs (Intel Xeon).", "PBEsol+U single point with band energies, 3 runs (12 atoms, 7×7×7 k-mesh, spin-polarised): from 64 s (bands at 57 k-points) to 73 s (bands at 68 k-points) on 4 vCPUs (Intel Xeon), summing to 3.5 min.", "PBEsol+U DFPT Γ-point phonons, permittivity and Born charges with their ground state (12 atoms, 192 k-points, 384-point k-mesh for the field's response in a reduced basis, spin-polarised): 7.0 min on 16 vCPUs (Intel Xeon).", "Together these used 2.4 vCPU-hours."]}}